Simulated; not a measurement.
{"material": "amorphous Si₀.₆Ti₀.₄O₂ on 4H-SiC", "family": "amorphous insulators on GaN and silicon carbide", "design": {"channel": "4H-SiC", "host": "Si", "guest": "Ti", "share": 0.4, "nitrogen": 0}, "what": "one periodic stack of amorphous Si₀.₆Ti₀.₄O₂ and 4H-SiC(0001), with two interfaces", "formula": "Ti14C120H24O82Si141", "method": "Quenched from the melt with the learned potential PET-MAD, and partly relaxed in r²SCAN with the channel's inner planes held. The barriers use this stack's line-up, HSE06 edges for the channel, and dielectric-dependent PBE0 edges for the vibrating glass. The channel is two mirrored halves, whose backs are capped with hydrogen and face each other across a gap.", "check_against_measurements": {"summary": "Barriers for holes were compared with 18 photoemission values from three groups, mostly of simple oxides on GaN. A change of insulator within one group's values was 0.63 eV off, against 1.03 eV for predicting no change, but among the metal oxides alone it was hardly better than predicting no change. Barriers for electrons failed the same check (1.6 eV off, no better than no change), and oxynitrides, the interface's own dipole and the other properties are unchecked.", "properties": {"barrier for holes": {"bar": "missed, with an error in a change of 0.63 eV, where 0.5 was allowed and predicting no change gives 1.03", "least_change_taken_as_resolved": "0.65 eV"}}, "failed": {"barrier for electrons": "an error in a change of 1.63 eV, against a bar of 0.50 and 1.60 for predicting no change"}}, "known_limit": "Against 12 measured cases on GaN and SiC, ten of this method's conduction edges were within about 0.8 eV, as often high as low. MgO's was about 3 eV too low, and that of an oxide of Al and Ti 1.5 eV too high. So a change in the barrier for electrons between insulators was no better than predicting none.", "caveats": ["By our own rule, a cell is partly crystallised if its cations' strongest Bragg peak is over half a perfect crystal's. Glassy ones have 0.15 to 0.4 of it, and some lie between.", "The hybrid's gaps of these glasses can miss those of real films by about 2 eV either way. Silica's is 9.9 eV against a measured 8.9 (Afanas'ev and Stesmans, 2000), and MgO's barriers on GaN are 2.3 eV for holes and 0.1 for electrons, against a measured 1.2 and 2.8 (Supardan and colleagues, 2019)."], "against_photoemission": "This very pair wasn't compared. In the check's SiO₂ on 4H-SiC, the insulator's conduction edge over the channel's valence edge is 0.13 eV above one group's measured value, and the barrier for holes is 0.88 eV above one group's measured value. This design may miss by another amount.", "quench_ps": 13.8, "partly_crystallised": false, "strongest_bragg_peak_of_the_cations": 0.238, "barriers_ev": {"electrons": 0.729, "holes": 3.198}, "r2scan_gap_at_one_k_point_ev": 1.657, "largest_force_left_ev_angstrom": 0.077, "structure_from_learned_potential": {"lattice_angstrom": [[9.228, 5.328, 0.0], [-9.228, 5.328, 0.0], [0.0, 0.0, 46.456]], "sites_fractional": [["Si", 0.9984, 0.4981, 0.591], ["Si", 0.1665, 0.8341, 0.5889], ["Si", 0.0025, 0.0036, 0.588], ["Si", 0.1665, 0.3321, 0.5883], ["Si", 0.3321, 0.6697, 0.5903], ["Si", 0.331, 0.1663, 0.5882], ["Si", 0.4992, 0.5024, 0.5898], ["Si", 0.6695, 0.8388, 0.5888], ["Si", 0.497, 0.9983, 0.5898], ["Si", 0.6594, 0.3305, 0.5909], ["Si", 0.8331, 0.6722, 0.5909], ["Si", 0.8364, 0.1719, 0.5909], ["C", 0.1637, 0.6652, 0.5765], ["C", 0.3332, 0.0009, 0.5756], ["C", 0.1668, 0.1673, 0.5743], ["C", 0.3324, 0.5027, 0.5771], ["C", 0.4999, 0.8337, 0.5762], ["C", 0.4978, 0.3346, 0.5762], ["C", 0.6666, 0.6689, 0.5764], ["C", 0.8364, 0.0058, 0.5761], ["C", 0.6659, 0.1664, 0.5776], ["C", 0.8305, 0.5006, 0.5786], ["C", 0.0003, 0.835, 0.5764], ["C", 0.0006, 0.3352, 0.5761], ["Si", 0.1658, 0.6658, 0.5358], ["Si", 0.3334, 0.0002, 0.5353], ["Si", 0.1665, 0.1666, 0.5347], ["Si", 0.3332, 0.5009, 0.5359], ["Si", 0.4998, 0.8332, 0.5357], ["Si", 0.4998, 0.3336, 0.5356], ["Si", 0.6666, 0.6669, 0.5358], ["Si", 0.834, 0.0016, 0.5355], ["Si", 0.6665, 0.1665, 0.5362], ["Si", 0.8327, 0.5002, 0.5366], ["Si", 1.0, 0.8334, 0.5356], ["Si", 0.9999, 0.3336, 0.5356], ["C", 0.1667, 0.5, 0.5223], ["C", 0.3333, 0.8333, 0.5223], ["C", 0.1667, 1.0, 0.5223], ["C", 0.3333, 0.3333, 0.5223], ["C", 0.5, 0.6667, 0.5223], ["C", 0.5, 0.1667, 0.5223], ["C", 0.6667, 0.5, 0.5223], ["C", 0.8333, 0.8333, 0.5223], ["C", 0.6667, 1.0, 0.5223], ["C", 0.8333, 0.3333, 0.5223], ["C", 0.0, 0.6667, 0.5223], ["C", 0.0, 0.1667, 0.5223], ["Si", 0.1667, 0.5, 0.4815], ["Si", 0.3333, 0.8333, 0.4815], ["Si", 0.1667, 1.0, 0.4815], ["Si", 0.3333, 0.3333, 0.4815], ["Si", 0.5, 0.6667, 0.4815], ["Si", 0.5, 0.1667, 0.4815], ["Si", 0.6667, 0.5, 0.4815], ["Si", 0.8333, 0.8333, 0.4815], ["Si", 0.6667, 1.0, 0.4815], ["Si", 0.8333, 0.3333, 0.4815], ["Si", 0.0, 0.6667, 0.4815], ["Si", 0.0, 0.1667, 0.4815], ["C", 0.1667, 0.6667, 0.4679], ["C", 0.3333, 0.0, 0.4679], ["C", 0.1667, 0.1667, 0.4679], ["C", 0.3333, 0.5, 0.4679], ["C", 0.5, 0.8333, 0.4679], ["C", 0.5, 0.3333, 0.4679], ["C", 0.6667, 0.6667, 0.4679], ["C", 0.8333, 0.0, 0.4679], ["C", 0.6667, 0.1667, 0.4679], ["C", 0.8333, 0.5, 0.4679], ["C", 0.0, 0.8333, 0.4679], ["C", 0.0, 0.3333, 0.4679], ["Si", 0.1667, 0.6667, 0.4273], ["Si", 0.3333, 0.0, 0.4273], ["Si", 0.1667, 0.1667, 0.4273], ["Si", 0.3333, 0.5, 0.4273], ["Si", 0.5, 0.8333, 0.4273], ["Si", 0.5, 0.3333, 0.4273], ["Si", 0.6667, 0.6667, 0.4273], ["Si", 0.8333, 0.0, 0.4273], ["Si", 0.6667, 0.1667, 0.4273], ["Si", 0.8333, 0.5, 0.4273], ["Si", 0.0, 0.8333, 0.4273], ["Si", 0.0, 0.3333, 0.4273], ["C", 1.0, 0.5, 0.4139], ["C", 0.1667, 0.8333, 0.4139], ["C", 0.0, 0.0, 0.4139], ["C", 0.1667, 0.3333, 0.4139], ["C", 0.3333, 0.6667, 0.4139], ["C", 0.3333, 0.1667, 0.4139], ["C", 0.5, 0.5, 0.4139], ["C", 0.6667, 0.8333, 0.4139], ["C", 0.5, 1.0, 0.4139], ["C", 0.6667, 0.3333, 0.4139], ["C", 0.8333, 0.6667, 0.4139], ["C", 0.8333, 0.1667, 0.4139], ["Si", 1.0, 0.5, 0.3731], ["Si", 0.1667, 0.8333, 0.3731], ["Si", 0.0, 0.0, 0.3731], ["Si", 0.1667, 0.3333, 0.3731], ["Si", 0.3333, 0.6667, 0.3731], ["Si", 0.3333, 0.1667, 0.3731], ["Si", 0.5, 0.5, 0.3731], ["Si", 0.6667, 0.8333, 0.3731], ["Si", 0.5, 1.0, 0.3731], ["Si", 0.6667, 0.3333, 0.3731], ["Si", 0.8333, 0.6667, 0.3731], ["Si", 0.8333, 0.1667, 0.3731], ["C", 0.1667, 0.6667, 0.3595], ["C", 0.3333, 0.0, 0.3595], ["C", 0.1667, 0.1667, 0.3595], ["C", 0.3333, 0.5, 0.3595], ["C", 0.5, 0.8333, 0.3595], ["C", 0.5, 0.3333, 0.3595], ["C", 0.6667, 0.6667, 0.3595], ["C", 0.8333, 0.0, 0.3595], ["C", 0.6667, 0.1667, 0.3595], ["C", 0.8333, 0.5, 0.3595], ["C", 0.0, 0.8333, 0.3595], ["C", 0.0, 0.3333, 0.3595], ["H", 0.1667, 0.6667, 0.3365], ["H", 0.3333, 0.0, 0.3365], ["H", 0.1667, 0.1667, 0.3365], ["H", 0.3333, 0.5, 0.3365], ["H", 0.5, 0.8333, 0.3365], ["H", 0.5, 0.3333, 0.3365], ["H", 0.6667, 0.6667, 0.3365], ["H", 0.8333, 0.0, 0.3365], ["H", 0.6667, 0.1667, 0.3365], ["H", 0.8333, 0.5, 0.3365], ["H", 0.0, 0.8333, 0.3365], ["H", 0.0, 0.3333, 0.3365], ["Si", 0.9993, 0.5042, 0.9992], ["Si", 0.1659, 0.8337, 0.0005], ["Si", 0.9955, 0.0037, 0.9992], ["Si", 0.1678, 0.3353, 0.0004], ["Si", 0.3325, 0.6629, 0.999], ["Si", 0.3283, 0.1597, 0.9992], ["Si", 0.4965, 0.498, 0.0009], ["Si", 0.6684, 0.8344, 0.999], ["Si", 0.4959, 0.0003, 0.999], ["Si", 0.6619, 0.3357, 0.9994], ["Si", 0.8354, 0.6679, 0.0004], ["Si", 0.833, 0.1735, 0.0005], ["C", 0.1676, 0.667, 0.0133], ["C", 0.3309, 0.9973, 0.0143], ["C", 0.1639, 0.1663, 0.0128], ["C", 0.3325, 0.5003, 0.0149], ["C", 0.4998, 0.8326, 0.0118], ["C", 0.495, 0.3306, 0.0134], ["C", 0.6668, 0.6666, 0.0128], ["C", 0.8306, 0.0033, 0.0135], ["C", 0.6639, 0.1686, 0.0128], ["C", 0.8316, 0.4996, 0.0137], ["C", 0.9996, 0.8375, 0.0134], ["C", 0.0012, 0.3379, 0.0131], ["Si", 0.1671, 0.6666, 0.0539], ["Si", 0.3329, 0.9994, 0.0543], ["Si", 0.1662, 0.1663, 0.0538], ["Si", 0.333, 0.5001, 0.0546], ["Si", 0.4998, 0.8331, 0.0534], ["Si", 0.4989, 0.3325, 0.054], ["Si", 0.6668, 0.6667, 0.0539], ["Si", 0.8327, 0.0005, 0.0541], ["Si", 0.6659, 0.167, 0.0538], ["Si", 0.833, 0.4997, 0.0541], ["Si", 0.0002, 0.8346, 0.054], ["Si", 0.0005, 0.3347, 0.054], ["C", 0.1667, 0.5, 0.0676], ["C", 0.3333, 0.8333, 0.0676], ["C", 0.1667, 1.0, 0.0676], ["C", 0.3333, 0.3333, 0.0676], ["C", 0.5, 0.6667, 0.0676], ["C", 0.5, 0.1667, 0.0676], ["C", 0.6667, 0.5, 0.0676], ["C", 0.8333, 0.8333, 0.0676], ["C", 0.6667, 1.0, 0.0676], ["C", 0.8333, 0.3333, 0.0676], ["C", 0.0, 0.6667, 0.0676], ["C", 0.0, 0.1667, 0.0676], ["Si", 0.1667, 0.5, 0.1084], ["Si", 0.3333, 0.8333, 0.1084], ["Si", 0.1667, 1.0, 0.1084], ["Si", 0.3333, 0.3333, 0.1084], ["Si", 0.5, 0.6667, 0.1084], ["Si", 0.5, 0.1667, 0.1084], ["Si", 0.6667, 0.5, 0.1084], ["Si", 0.8333, 0.8333, 0.1084], ["Si", 0.6667, 1.0, 0.1084], ["Si", 0.8333, 0.3333, 0.1084], ["Si", 0.0, 0.6667, 0.1084], ["Si", 0.0, 0.1667, 0.1084], ["C", 0.1667, 0.6667, 0.122], ["C", 0.3333, 0.0, 0.122], ["C", 0.1667, 0.1667, 0.122], ["C", 0.3333, 0.5, 0.122], ["C", 0.5, 0.8333, 0.122], ["C", 0.5, 0.3333, 0.122], ["C", 0.6667, 0.6667, 0.122], ["C", 0.8333, 0.0, 0.122], ["C", 0.6667, 0.1667, 0.122], ["C", 0.8333, 0.5, 0.122], ["C", 0.0, 0.8333, 0.122], ["C", 0.0, 0.3333, 0.122], ["Si", 0.1667, 0.6667, 0.1626], ["Si", 0.3333, 0.0, 0.1626], ["Si", 0.1667, 0.1667, 0.1626], ["Si", 0.3333, 0.5, 0.1626], ["Si", 0.5, 0.8333, 0.1626], ["Si", 0.5, 0.3333, 0.1626], ["Si", 0.6667, 0.6667, 0.1626], ["Si", 0.8333, 0.0, 0.1626], ["Si", 0.6667, 0.1667, 0.1626], ["Si", 0.8333, 0.5, 0.1626], ["Si", 0.0, 0.8333, 0.1626], ["Si", 0.0, 0.3333, 0.1626], ["C", 1.0, 0.5, 0.176], ["C", 0.1667, 0.8333, 0.176], ["C", 0.0, 0.0, 0.176], ["C", 0.1667, 0.3333, 0.176], ["C", 0.3333, 0.6667, 0.176], ["C", 0.3333, 0.1667, 0.176], ["C", 0.5, 0.5, 0.176], ["C", 0.6667, 0.8333, 0.176], ["C", 0.5, 1.0, 0.176], ["C", 0.6667, 0.3333, 0.176], ["C", 0.8333, 0.6667, 0.176], ["C", 0.8333, 0.1667, 0.176], ["Si", 1.0, 0.5, 0.2168], ["Si", 0.1667, 0.8333, 0.2168], ["Si", 0.0, 0.0, 0.2168], ["Si", 0.1667, 0.3333, 0.2168], ["Si", 0.3333, 0.6667, 0.2168], ["Si", 0.3333, 0.1667, 0.2168], ["Si", 0.5, 0.5, 0.2168], ["Si", 0.6667, 0.8333, 0.2168], ["Si", 0.5, 1.0, 0.2168], ["Si", 0.6667, 0.3333, 0.2168], ["Si", 0.8333, 0.6667, 0.2168], ["Si", 0.8333, 0.1667, 0.2168], ["C", 0.1667, 0.6667, 0.2304], ["C", 0.3333, 0.0, 0.2304], ["C", 0.1667, 0.1667, 0.2304], ["C", 0.3333, 0.5, 0.2304], ["C", 0.5, 0.8333, 0.2304], ["C", 0.5, 0.3333, 0.2304], ["C", 0.6667, 0.6667, 0.2304], ["C", 0.8333, 0.0, 0.2304], ["C", 0.6667, 0.1667, 0.2304], ["C", 0.8333, 0.5, 0.2304], ["C", 0.0, 0.8333, 0.2304], ["C", 0.0, 0.3333, 0.2304], ["H", 0.1667, 0.6667, 0.2534], ["H", 0.3333, 0.0, 0.2534], ["H", 0.1667, 0.1667, 0.2534], ["H", 0.3333, 0.5, 0.2534], ["H", 0.5, 0.8333, 0.2534], ["H", 0.5, 0.3333, 0.2534], ["H", 0.6667, 0.6667, 0.2534], ["H", 0.8333, 0.0, 0.2534], ["H", 0.6667, 0.1667, 0.2534], ["H", 0.8333, 0.5, 0.2534], ["H", 0.0, 0.8333, 0.2534], ["H", 0.0, 0.3333, 0.2534], ["O", 0.1657, 0.3058, 0.6232], ["O", 0.5994, 0.4222, 0.674], ["O", 0.9397, 0.4625, 0.7511], ["Si", 0.0544, 0.1489, 0.8553], ["O", 0.2576, 0.0177, 0.7991], ["Ti", 0.0425, 0.4598, 0.782], ["O", 0.9103, 0.9636, 0.6773], ["O", 0.2041, 0.9669, 0.9139], ["Si", 0.6264, 0.3293, 0.9302], ["O", 0.9709, 0.9026, 0.8115], ["O", 0.4837, 0.003, 0.9646], ["O", 0.7361, 0.2716, 0.9204], ["Si", 0.8317, 0.9251, 0.9428], ["O", 0.8462, 0.1995, 0.9658], ["Si", 0.1682, 0.1647, 0.6369], ["O", 0.9983, 0.5287, 0.964], ["Si", 0.5412, 0.4493, 0.7659], ["O", 0.1502, 0.8141, 0.965], ["Ti", 0.7322, 0.3109, 0.8353], ["O", 0.7318, 0.027, 0.7053], ["Ti", 0.182, 0.3378, 0.6895], ["O", 0.7255, 0.1894, 0.7478], ["O", 0.6652, 0.1061, 0.8186], ["O", 0.3293, 0.6925, 0.6256], ["O", 0.1826, 0.8331, 0.624], ["O", 0.3317, 0.6342, 0.9638], ["O", 0.0254, 0.281, 0.7761], ["Si", 0.7966, 0.8118, 0.8075], ["O", 0.1021, 0.5797, 0.8195], ["O", 0.4953, 0.504, 0.6247], ["O", 0.6744, 0.4216, 0.7571], ["O", 0.1882, 0.1877, 0.6709], ["O", 0.8597, 0.6739, 0.9656], ["Ti", 0.0078, 0.6141, 0.8525], ["Si", 0.6301, 0.3011, 0.6604], ["Si", 0.7269, 0.0125, 0.8348], ["O", 0.4732, 0.1989, 0.9194], ["O", 0.5056, 0.1515, 0.6748], ["O", 0.5688, 0.7165, 0.9014], ["Si", 0.9942, 0.3546, 0.8807], ["O", 0.7908, 0.3307, 0.6676], ["Ti", 0.3825, 0.0044, 0.6973], ["O", 0.8976, 0.0931, 0.8404], ["O", 0.1692, 0.3128, 0.7282], ["O", 0.0341, 0.3431, 0.6715], ["Si", 0.6704, 0.7587, 0.7497], ["Ti", 0.0335, 0.8713, 0.8972], ["O", 0.6262, 0.8857, 0.7537], ["Si", 0.1238, 0.0453, 0.8051], ["O", 0.4471, 0.9207, 0.9114], ["Ti", 0.5209, 0.5297, 0.6632], ["O", 0.1347, 0.1138, 0.7718], ["O", 0.9483, 0.0639, 0.7338], ["Si", 0.5386, 0.5545, 0.8287], ["Si", 0.8426, 0.9644, 0.7081], ["O", 0.6585, 0.7115, 0.6691], ["O", 0.4849, 0.977, 0.7236], ["Si", 0.067, 0.1984, 0.7523], ["O", 0.3455, 0.4637, 0.9179], ["O", 0.8187, 0.5037, 0.8438], ["Si", 0.919, 0.3362, 0.6481], ["Ti", 0.4661, 0.0637, 0.8112], ["O", 0.3154, 0.1294, 0.9652], ["Ti", 0.5873, 0.8975, 0.901], ["O", 0.7782, 0.7614, 0.7744], ["Si", 0.8335, 0.2067, 0.9317], ["O", 0.2732, 0.0371, 0.7242], ["O", 0.7605, 0.7994, 0.7201], ["O", 0.8406, 0.7035, 0.6257], ["O", 0.6896, 0.8374, 0.9637], ["O", 0.3122, 0.848, 0.6724], ["O", 0.3854, 0.8643, 0.8148], ["O", 0.696, 0.8644, 0.6233], ["O", 0.8374, 0.281, 0.8633], ["O", 0.1849, 0.351, 0.9653], ["Si", 0.0008, 0.6744, 0.9503], ["O", 0.2344, 0.5893, 0.7747], ["O", 0.654, 0.3503, 0.9647], ["O", 0.6404, 0.472, 0.9145], ["O", 0.3533, 0.4907, 0.6813], ["O", 0.5326, 0.2249, 0.8344], ["O", 0.7108, 0.6787, 0.8293], ["O", 0.4701, 0.9751, 0.6247], ["O", 0.9964, 0.6908, 0.9169], ["O", 0.3996, 0.3062, 0.7537], ["O", 0.4887, 0.1223, 0.774], ["O", 0.5256, 0.4559, 0.8005], ["O", 0.0476, 0.0374, 0.8784], ["O", 0.6307, 0.3105, 0.6253], ["Si", 0.7733, 0.3478, 0.7622], ["Ti", 0.8099, 0.8327, 0.6478], ["O", 0.8509, 0.1947, 0.6261], ["O", 0.8209, 0.3599, 0.7965], ["O", 0.771, 0.0292, 0.9242], ["O", 0.1045, 0.3129, 0.8652], ["O", 0.5449, 0.5882, 0.7497], ["Ti", 0.3255, 0.1163, 0.7597], ["Si", 0.3311, 0.4871, 0.9516], ["Si", 0.3245, 0.8349, 0.6384], ["O", 0.4997, 0.4816, 0.8602], ["O", 0.9727, 0.009, 0.964], ["O", 0.7098, 0.8984, 0.8102], ["O", 0.6333, 0.9478, 0.8636], ["O", 0.0622, 0.5275, 0.8793], ["O", 0.4279, 0.6159, 0.8225], ["Si", 0.6461, 0.0254, 0.7345], ["O", 0.3067, 0.1592, 0.6234], ["O", 0.4765, 0.4948, 0.9659], ["O", 0.1629, 0.1674, 0.8286], ["O", 0.8676, 0.8501, 0.9175], ["Ti", 0.3048, 0.6735, 0.8097], ["Ti", 0.3622, 0.0281, 0.9365], ["Ti", 0.5183, 0.5296, 0.8986], ["O", 0.05, 0.7903, 0.8618], ["O", 0.9917, 0.4775, 0.6263], ["O", 0.0193, 0.0184, 0.6242], ["O", 0.9797, 0.2937, 0.9134]]}, "structure_after_r2scan": {"lattice_angstrom": [[9.228, 5.328, 0.0], [-9.228, 5.328, 0.0], [0.0, 0.0, 46.456]], "sites_fractional": [["Si", 0.9998, 0.4973, 0.591], ["Si", 0.1676, 0.8332, 0.5892], ["Si", 0.0029, 0.0028, 0.588], ["Si", 0.1673, 0.3313, 0.5884], ["Si", 0.333, 0.6689, 0.5902], ["Si", 0.3317, 0.1653, 0.5883], ["Si", 0.5003, 0.5018, 0.5898], ["Si", 0.6702, 0.8378, 0.5892], ["Si", 0.4979, 0.9976, 0.5898], ["Si", 0.6603, 0.3294, 0.5911], ["Si", 0.834, 0.6707, 0.5909], ["Si", 0.8372, 0.1715, 0.591], ["C", 0.1644, 0.6646, 0.5765], ["C", 0.3338, 0.0003, 0.5756], ["C", 0.1674, 0.1667, 0.5743], ["C", 0.3331, 0.5018, 0.5771], ["C", 0.5011, 0.8333, 0.5763], ["C", 0.4989, 0.3339, 0.5765], ["C", 0.6674, 0.6683, 0.5765], ["C", 0.8365, 0.005, 0.5764], ["C", 0.6667, 0.1659, 0.5777], ["C", 0.8314, 0.4994, 0.5788], ["C", 0.0012, 0.8342, 0.5765], ["C", 0.0016, 0.3344, 0.5762], ["Si", 0.1659, 0.6656, 0.5359], ["Si", 0.3334, 0.0, 0.5354], ["Si", 0.1665, 0.1664, 0.5347], ["Si", 0.3332, 0.5007, 0.5359], ["Si", 0.5001, 0.8331, 0.5357], ["Si", 0.4999, 0.3334, 0.5357], ["Si", 0.6667, 0.6667, 0.5359], ["Si", 0.834, 0.0015, 0.5356], ["Si", 0.6666, 0.1662, 0.5363], ["Si", 0.8328, 0.4999, 0.5367], ["Si", 0.0003, 0.8333, 0.5357], ["Si", 0.0001, 0.3334, 0.5357], ["C", 0.1667, 0.5, 0.5223], ["C", 0.3333, 0.8333, 0.5223], ["C", 0.1667, 1.0, 0.5223], ["C", 0.3333, 0.3333, 0.5223], ["C", 0.5, 0.6667, 0.5223], ["C", 0.5, 0.1667, 0.5223], ["C", 0.6667, 0.5, 0.5223], ["C", 0.8333, 0.8333, 0.5223], ["C", 0.6667, 1.0, 0.5223], ["C", 0.8333, 0.3333, 0.5223], ["C", 0.0, 0.6667, 0.5223], ["C", 0.0, 0.1667, 0.5223], ["Si", 0.1667, 0.5, 0.4815], ["Si", 0.3333, 0.8333, 0.4815], ["Si", 0.1667, 1.0, 0.4815], ["Si", 0.3333, 0.3333, 0.4815], ["Si", 0.5, 0.6667, 0.4815], ["Si", 0.5, 0.1667, 0.4815], ["Si", 0.6667, 0.5, 0.4815], ["Si", 0.8333, 0.8333, 0.4815], ["Si", 0.6667, 1.0, 0.4815], ["Si", 0.8333, 0.3333, 0.4815], ["Si", 0.0, 0.6667, 0.4815], ["Si", 0.0, 0.1667, 0.4815], ["C", 0.1667, 0.6667, 0.4679], ["C", 0.3333, 0.0, 0.4679], ["C", 0.1667, 0.1667, 0.4679], ["C", 0.3333, 0.5, 0.4679], ["C", 0.5, 0.8333, 0.4679], ["C", 0.5, 0.3333, 0.4679], ["C", 0.6667, 0.6667, 0.4679], ["C", 0.8333, 0.0, 0.4679], ["C", 0.6667, 0.1667, 0.4679], ["C", 0.8333, 0.5, 0.4679], ["C", 0.0, 0.8333, 0.4679], ["C", 0.0, 0.3333, 0.4679], ["Si", 0.1667, 0.6667, 0.4273], ["Si", 0.3333, 0.0, 0.4273], ["Si", 0.1667, 0.1667, 0.4273], ["Si", 0.3333, 0.5, 0.4273], ["Si", 0.5, 0.8333, 0.4273], ["Si", 0.5, 0.3333, 0.4273], ["Si", 0.6667, 0.6667, 0.4273], ["Si", 0.8333, 0.0, 0.4273], ["Si", 0.6667, 0.1667, 0.4273], ["Si", 0.8333, 0.5, 0.4273], ["Si", 0.0, 0.8333, 0.4273], ["Si", 0.0, 0.3333, 0.4273], ["C", 1.0, 0.5, 0.4139], ["C", 0.1667, 0.8333, 0.4139], ["C", 0.0, 0.0, 0.4139], ["C", 0.1667, 0.3333, 0.4139], ["C", 0.3333, 0.6667, 0.4139], ["C", 0.3333, 0.1667, 0.4139], ["C", 0.5, 0.5, 0.4139], ["C", 0.6667, 0.8333, 0.4139], ["C", 0.5, 1.0, 0.4139], ["C", 0.6667, 0.3333, 0.4139], ["C", 0.8333, 0.6667, 0.4139], ["C", 0.8333, 0.1667, 0.4139], ["Si", 1.0, 0.5, 0.3731], ["Si", 0.1667, 0.8333, 0.3731], ["Si", 0.0, 0.0, 0.3731], ["Si", 0.1667, 0.3333, 0.3731], ["Si", 0.3333, 0.6667, 0.3731], ["Si", 0.3333, 0.1667, 0.3731], ["Si", 0.5, 0.5, 0.3731], ["Si", 0.6667, 0.8333, 0.3731], ["Si", 0.5, 1.0, 0.3731], ["Si", 0.6667, 0.3333, 0.3731], ["Si", 0.8333, 0.6667, 0.3731], ["Si", 0.8333, 0.1667, 0.3731], ["C", 0.1667, 0.6667, 0.3595], ["C", 0.3333, 0.0, 0.3595], ["C", 0.1667, 0.1667, 0.3595], ["C", 0.3333, 0.5, 0.3595], ["C", 0.5, 0.8333, 0.3595], ["C", 0.5, 0.3333, 0.3595], ["C", 0.6667, 0.6667, 0.3595], ["C", 0.8333, 0.0, 0.3595], ["C", 0.6667, 0.1667, 0.3595], ["C", 0.8333, 0.5, 0.3595], ["C", 0.0, 0.8333, 0.3595], ["C", 0.0, 0.3333, 0.3595], ["H", 0.1667, 0.6667, 0.3365], ["H", 0.3333, 0.0, 0.3365], ["H", 0.1667, 0.1667, 0.3365], ["H", 0.3333, 0.5, 0.3365], ["H", 0.5, 0.8333, 0.3365], ["H", 0.5, 0.3333, 0.3365], ["H", 0.6667, 0.6667, 0.3365], ["H", 0.8333, 0.0, 0.3365], ["H", 0.6667, 0.1667, 0.3365], ["H", 0.8333, 0.5, 0.3365], ["H", 0.0, 0.8333, 0.3365], ["H", 0.0, 0.3333, 0.3365], ["Si", 0.9995, 0.5019, 0.9998], ["Si", 0.1658, 0.8315, 0.0008], ["Si", 0.9967, 0.0017, 0.9998], ["Si", 0.1681, 0.3336, 0.0007], ["Si", 0.3331, 0.6612, 0.9992], ["Si", 0.3293, 0.1587, 0.9995], ["Si", 0.4972, 0.4967, 0.0011], ["Si", 0.6698, 0.8326, 0.9991], ["Si", 0.4967, 0.9983, 0.9994], ["Si", 0.6633, 0.3338, 0.9998], ["Si", 0.8357, 0.6659, 0.0007], ["Si", 0.8335, 0.1709, 0.0009], ["C", 0.1683, 0.6655, 0.0134], ["C", 0.3315, 0.996, 0.0143], ["C", 0.165, 0.165, 0.0129], ["C", 0.333, 0.4989, 0.015], ["C", 0.5007, 0.8311, 0.0116], ["C", 0.4961, 0.3294, 0.0133], ["C", 0.6672, 0.665, 0.0128], ["C", 0.8313, 0.0016, 0.0136], ["C", 0.6646, 0.1667, 0.0129], ["C", 0.8317, 0.4979, 0.0139], ["C", 0.0, 0.8358, 0.0136], ["C", 0.0016, 0.3358, 0.0132], ["Si", 0.1674, 0.6663, 0.054], ["Si", 0.3328, 0.9991, 0.0543], ["Si", 0.1664, 0.1661, 0.0539], ["Si", 0.3331, 0.4999, 0.0547], ["Si", 0.5, 0.8327, 0.0534], ["Si", 0.4989, 0.3322, 0.054], ["Si", 0.6668, 0.6663, 0.0539], ["Si", 0.8327, 0.0001, 0.0541], ["Si", 0.6659, 0.1666, 0.0538], ["Si", 0.8329, 0.4993, 0.0542], ["Si", 0.0003, 0.8343, 0.0541], ["Si", 0.0006, 0.3344, 0.0541], ["C", 0.1667, 0.5, 0.0676], ["C", 0.3333, 0.8333, 0.0676], ["C", 0.1667, 1.0, 0.0676], ["C", 0.3333, 0.3333, 0.0676], ["C", 0.5, 0.6667, 0.0676], ["C", 0.5, 0.1667, 0.0676], ["C", 0.6667, 0.5, 0.0676], ["C", 0.8333, 0.8333, 0.0676], ["C", 0.6667, 1.0, 0.0676], ["C", 0.8333, 0.3333, 0.0676], ["C", 0.0, 0.6667, 0.0676], ["C", 0.0, 0.1667, 0.0676], ["Si", 0.1667, 0.5, 0.1084], ["Si", 0.3333, 0.8333, 0.1084], ["Si", 0.1667, 1.0, 0.1084], ["Si", 0.3333, 0.3333, 0.1084], ["Si", 0.5, 0.6667, 0.1084], ["Si", 0.5, 0.1667, 0.1084], ["Si", 0.6667, 0.5, 0.1084], ["Si", 0.8333, 0.8333, 0.1084], ["Si", 0.6667, 1.0, 0.1084], ["Si", 0.8333, 0.3333, 0.1084], ["Si", 0.0, 0.6667, 0.1084], ["Si", 0.0, 0.1667, 0.1084], ["C", 0.1667, 0.6667, 0.122], ["C", 0.3333, 0.0, 0.122], ["C", 0.1667, 0.1667, 0.122], ["C", 0.3333, 0.5, 0.122], ["C", 0.5, 0.8333, 0.122], ["C", 0.5, 0.3333, 0.122], ["C", 0.6667, 0.6667, 0.122], ["C", 0.8333, 0.0, 0.122], ["C", 0.6667, 0.1667, 0.122], ["C", 0.8333, 0.5, 0.122], ["C", 0.0, 0.8333, 0.122], ["C", 0.0, 0.3333, 0.122], ["Si", 0.1667, 0.6667, 0.1626], ["Si", 0.3333, 0.0, 0.1626], ["Si", 0.1667, 0.1667, 0.1626], ["Si", 0.3333, 0.5, 0.1626], ["Si", 0.5, 0.8333, 0.1626], ["Si", 0.5, 0.3333, 0.1626], ["Si", 0.6667, 0.6667, 0.1626], ["Si", 0.8333, 0.0, 0.1626], ["Si", 0.6667, 0.1667, 0.1626], ["Si", 0.8333, 0.5, 0.1626], ["Si", 0.0, 0.8333, 0.1626], ["Si", 0.0, 0.3333, 0.1626], ["C", 1.0, 0.5, 0.176], ["C", 0.1667, 0.8333, 0.176], ["C", 0.0, 0.0, 0.176], ["C", 0.1667, 0.3333, 0.176], ["C", 0.3333, 0.6667, 0.176], ["C", 0.3333, 0.1667, 0.176], ["C", 0.5, 0.5, 0.176], ["C", 0.6667, 0.8333, 0.176], ["C", 0.5, 1.0, 0.176], ["C", 0.6667, 0.3333, 0.176], ["C", 0.8333, 0.6667, 0.176], ["C", 0.8333, 0.1667, 0.176], ["Si", 1.0, 0.5, 0.2168], ["Si", 0.1667, 0.8333, 0.2168], ["Si", 0.0, 0.0, 0.2168], ["Si", 0.1667, 0.3333, 0.2168], ["Si", 0.3333, 0.6667, 0.2168], ["Si", 0.3333, 0.1667, 0.2168], ["Si", 0.5, 0.5, 0.2168], ["Si", 0.6667, 0.8333, 0.2168], ["Si", 0.5, 1.0, 0.2168], ["Si", 0.6667, 0.3333, 0.2168], ["Si", 0.8333, 0.6667, 0.2168], ["Si", 0.8333, 0.1667, 0.2168], ["C", 0.1667, 0.6667, 0.2304], ["C", 0.3333, 0.0, 0.2304], ["C", 0.1667, 0.1667, 0.2304], ["C", 0.3333, 0.5, 0.2304], ["C", 0.5, 0.8333, 0.2304], ["C", 0.5, 0.3333, 0.2304], ["C", 0.6667, 0.6667, 0.2304], ["C", 0.8333, 0.0, 0.2304], ["C", 0.6667, 0.1667, 0.2304], ["C", 0.8333, 0.5, 0.2304], ["C", 0.0, 0.8333, 0.2304], ["C", 0.0, 0.3333, 0.2304], ["H", 0.1667, 0.6667, 0.2534], ["H", 0.3333, 0.0, 0.2534], ["H", 0.1667, 0.1667, 0.2534], ["H", 0.3333, 0.5, 0.2534], ["H", 0.5, 0.8333, 0.2534], ["H", 0.5, 0.3333, 0.2534], ["H", 0.6667, 0.6667, 0.2534], ["H", 0.8333, 0.0, 0.2534], ["H", 0.6667, 0.1667, 0.2534], ["H", 0.8333, 0.5, 0.2534], ["H", 0.0, 0.8333, 0.2534], ["H", 0.0, 0.3333, 0.2534], ["O", 0.1668, 0.3047, 0.6234], ["O", 0.5969, 0.4152, 0.6742], ["O", 0.9554, 0.4424, 0.7506], ["Si", 0.0663, 0.141, 0.8546], ["O", 0.2755, 0.0113, 0.8006], ["Ti", 0.0632, 0.4494, 0.7814], ["O", 0.9246, 0.9479, 0.6774], ["O", 0.2069, 0.9586, 0.9139], ["Si", 0.6327, 0.3254, 0.9305], ["O", 0.9888, 0.8949, 0.8127], ["O", 0.4828, 0.9991, 0.9647], ["O", 0.7442, 0.2701, 0.9205], ["Si", 0.8377, 0.9208, 0.9432], ["O", 0.8463, 0.1946, 0.9662], ["Si", 0.1689, 0.1631, 0.6368], ["O", 0.9988, 0.5252, 0.9645], ["Si", 0.563, 0.435, 0.7672], ["O", 0.1506, 0.8118, 0.9652], ["Ti", 0.751, 0.301, 0.8354], ["O", 0.7438, 0.0047, 0.7056], ["Ti", 0.1877, 0.3358, 0.6895], ["O", 0.7418, 0.1674, 0.749], ["O", 0.6792, 0.0948, 0.8181], ["O", 0.3315, 0.6909, 0.6256], ["O", 0.1848, 0.832, 0.6243], ["O", 0.3327, 0.6319, 0.9638], ["O", 0.05, 0.2722, 0.7766], ["Si", 0.8143, 0.8011, 0.8088], ["O", 0.1252, 0.5643, 0.8198], ["O", 0.4987, 0.5047, 0.6248], ["O", 0.6903, 0.3999, 0.7577], ["O", 0.1905, 0.1856, 0.6709], ["O", 0.8618, 0.672, 0.9658], ["Ti", 0.0286, 0.6052, 0.8521], ["Si", 0.6355, 0.2993, 0.6606], ["Si", 0.7437, 0.0042, 0.8344], ["O", 0.4794, 0.1946, 0.9195], ["O", 0.5202, 0.147, 0.6759], ["O", 0.5767, 0.7093, 0.9023], ["Si", 0.008, 0.346, 0.8819], ["O", 0.7985, 0.3357, 0.6677], ["Ti", 0.3997, 0.9958, 0.6979], ["O", 0.9159, 0.0958, 0.8378], ["O", 0.1888, 0.3036, 0.7281], ["O", 0.0372, 0.3397, 0.6718], ["Si", 0.6927, 0.743, 0.7504], ["Ti", 0.0382, 0.8596, 0.8973], ["O", 0.6417, 0.8654, 0.754], ["Si", 0.1403, 0.0379, 0.8056], ["O", 0.4588, 0.9179, 0.9105], ["Ti", 0.5236, 0.5277, 0.6632], ["O", 0.1487, 0.0983, 0.7717], ["O", 0.9651, 0.0561, 0.7336], ["Si", 0.5583, 0.5454, 0.8295], ["Si", 0.8606, 0.9494, 0.7084], ["O", 0.6631, 0.7077, 0.6706], ["O", 0.4994, 0.9608, 0.7242], ["Si", 0.087, 0.188, 0.7521], ["O", 0.3465, 0.4605, 0.918], ["O", 0.8393, 0.4939, 0.8431], ["Si", 0.9245, 0.3366, 0.648], ["Ti", 0.4806, 0.0524, 0.8125], ["O", 0.3167, 0.1276, 0.9652], ["Ti", 0.5968, 0.892, 0.9009], ["O", 0.796, 0.7458, 0.7761], ["Si", 0.8386, 0.202, 0.9322], ["O", 0.2914, 0.0281, 0.7246], ["O", 0.7889, 0.7871, 0.7216], ["O", 0.8411, 0.6985, 0.6259], ["O", 0.6945, 0.8348, 0.9638], ["O", 0.3191, 0.8429, 0.6726], ["O", 0.3995, 0.8517, 0.8164], ["O", 0.6956, 0.8594, 0.6239], ["O", 0.8513, 0.2711, 0.8643], ["O", 0.1864, 0.3488, 0.9655], ["Si", 0.0018, 0.6702, 0.951], ["O", 0.251, 0.5862, 0.7736], ["O", 0.6564, 0.3443, 0.965], ["O", 0.6461, 0.469, 0.9154], ["O", 0.3569, 0.4912, 0.6814], ["O", 0.5513, 0.2145, 0.8353], ["O", 0.7298, 0.6717, 0.8316], ["O", 0.4717, 0.974, 0.6247], ["O", 0.9984, 0.6821, 0.9172], ["O", 0.415, 0.2932, 0.7567], ["O", 0.5033, 0.1058, 0.7749], ["O", 0.5559, 0.4481, 0.8019], ["O", 0.0498, 0.0203, 0.8763], ["O", 0.6323, 0.3073, 0.6257], ["Si", 0.7909, 0.3277, 0.7626], ["Ti", 0.8112, 0.826, 0.6477], ["O", 0.8531, 0.194, 0.6264], ["O", 0.8427, 0.347, 0.7967], ["O", 0.778, 0.0256, 0.9243], ["O", 0.1174, 0.3013, 0.867], ["O", 0.5686, 0.5722, 0.7501], ["Ti", 0.3421, 0.1029, 0.7606], ["Si", 0.3318, 0.4849, 0.9518], ["Si", 0.3271, 0.8332, 0.6383], ["O", 0.5084, 0.4724, 0.8607], ["O", 0.9768, 0.0067, 0.9644], ["O", 0.7262, 0.8867, 0.8106], ["O", 0.6539, 0.9419, 0.8635], ["O", 0.0769, 0.5191, 0.88], ["O", 0.4484, 0.6052, 0.8206], ["Si", 0.6598, 0.0045, 0.7349], ["O", 0.3076, 0.1581, 0.6235], ["O", 0.4768, 0.4924, 0.966], ["O", 0.1797, 0.1637, 0.8284], ["O", 0.8762, 0.8477, 0.9178], ["Ti", 0.3244, 0.6638, 0.809], ["Ti", 0.3646, 0.028, 0.9379], ["Ti", 0.5208, 0.5219, 0.8994], ["O", 0.0658, 0.7774, 0.8621], ["O", 0.9966, 0.4774, 0.6263], ["O", 0.0197, 0.0175, 0.6243], ["O", 0.9884, 0.2886, 0.9148]]}, "definitions": "The barrier for holes is the channel's valence edge less the insulator's, and that for electrons is the insulator's conduction edge less the channel's. By our own rule, the glass's valence edge passes over one filled level for every 20 anions, which in oxides usually puts it 0.2 to 0.7 eV under the highest, and with nitrogen can put it further. Its conduction edge passes over up to as many empty levels that are spread over fewer than ten atoms.", "run_times": ["r²SCAN and HSE06 on the channel's crystal (8 atoms): 8 s on 16 vCPUs (Intel Xeon).", "melt, quench and vibrations of the glass with PET-MAD, 6 runs (111 atoms): 844 to 1,694 s each on 4 vCPUs (AMD EPYC, Intel Xeon).", "r²SCAN relaxation of the glass in the DFT code, 6 runs (111 atoms): 128 to 650 s each on 16 vCPUs (AMD EPYC).", "levels of the glass in the DFT code, once with HSE06 and twice with dielectric-dependent PBE0, 6 runs (111 atoms): 292 to 588 s each on 16 vCPUs (AMD EPYC, Intel Xeon).", "melt and quench of the insulator on the channel with PET-MAD, 10 runs (285 atoms): 704 to 1,877 s each on 16 vCPUs (AMD EPYC, Intel Xeon).", "r²SCAN relaxation of the stack in the DFT code, 10 runs (381 atoms): 208 to 591 s each on 16 vCPUs (AMD EPYC, Intel Xeon)."]}